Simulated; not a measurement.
{"formula": "Zn2InSbO6", "space_group": "R3", "property": "piezoelectric response", "method": {"name": "r²SCAN, from the Berry phases and stresses of strained cells, the Born charges and the vibrations at Γ, at 0 K", "program": "dft", "known_error": "In our tests of r²SCAN on three crystals like wurtzite, d₃₃ was 2 to 20% from the measured one, and a soft crystal's coefficients, or those whose electrons' and atoms' parts largely cancel, can be much further off."}, "notes": ["The coefficients are the independent ones of one domain, in Voigt's notation, with x along a and y in the plane of a and b. e is for a held strain, and d for a free crystal. Both change sign in the inverted crystal.", "The values leave out spin–orbit coupling.", "The remaining notes are on the crystal's structure and ground state.", "The gap of an oxide of Zn, Cd, In or tetravalent Sn in r²SCAN is often half the real one."], "caution": "Some of these results are doubtful; see the notes after them.", "values": {"largest_longitudinal_e_C_per_m2": 0.9, "largest_longitudinal_d_pC_per_N": 4.5, "largest_shear_d_pC_per_N": 7.5, "size_of_hydrostatic_d_pC_per_N": 4.0, "largest_longitudinal_g_mV_m_per_N": 34.7, "largest_thickness_coupling_k2_percent": 2.1, "largest_shear_thickness_coupling_k2_percent": 3.0, "largest_clamped_film_e31f_C_per_m2": 0.66, "largest_harvesting_figure_GPa": 2.8, "e_C_per_m2": {"e11": -0.32, "e14": -0.05, "e15": -0.36, "e22": 0.02, "e31": -0.89, "e33": -0.56}, "d_pC_per_N": {"d11": -2.3, "d14": -0.5, "d15": -5.9, "d22": -0.1, "d31": -1.8, "d33": -0.5}, "elastic_constants_GPa": {"C11": 313, "C12": 156, "C13": 121, "C33": 256, "C44": 66.7, "C14": 3.5, "C15": -8.1}}, "structure": {"cell": {"a": 5.281, "c": 14.074}, "sites": [["Zn", "3a", 0, 0, 0], ["Zn", "3a", 0, 0, 0.4951], ["In", "3a", 0, 0, 0.218], ["Sb", "3a", 0, 0, 0.7113], ["O", "9b", 0.0022, 0.7089, 0.6197], ["O", "9b", 0.0271, 0.339, 0.7808]], "relaxed_in": "r²SCAN", "starting_structure": "a calculated one, made by putting other elements into a structure from the Materials Project or the Crystallography Open Database and relaxing it with the learned potential PET-OMat"}, "ground_state": {"method": "r²SCAN", "program": "dft", "energy_above_hull_meV_per_atom": 13, "magnetic_order": "none"}, "notes_on_the_results": {"notes": ["The longitudinal e is largest in size along (x, y, z) = (0.80, 0.00, 0.61), at −0.90 C/m². Of that, −0.02 comes from the electrons with the atoms held, and −0.88 from the atoms' shifts.", "A plate's most nearly longitudinal thickness vibration has a coupling k² of up to 2.1%, with the plate's normal along (x, y, z) = (0.81, 0.00, 0.58). Along it, the static permittivity with the cell held is 15.6, and the stiffness against stretching is 270 GPa. A shear thickness vibration's k² is up to 3.0%, with the normal along (x, y, z) = (0.04, 1.00, 0.02). Its motion is along (x, y, z) = (−0.43, 0.01, 0.90), with an e of 0.46 C/m² in size and a stiffness at zero field of 62.4 GPa. The static permittivity along that normal is 12.4.", "In a film that its substrate holds in the plane, the transverse coefficient e₃₁,f, which is the charge on its faces for a stretch in the plane, is up to 0.66 C/m² in size, with the film's normal along (x, y, z) = (−0.19, 0.00, 0.98). With that normal, e₃₁,f is −0.66 C/m² for a stretch along (x, y, z) = (0.02, 1.00, 0.00), against −0.46 for one across that. Of the −0.66, −0.02 comes from the electrons with the atoms held, and −0.64 from the atoms' shifts, to which the vibration at 132 cm⁻¹ (71% Zn and 15% O, by kinetic energy) gives −1.01. The harvesting figure e₃₁,f²/ε is up to 2.8 GPa, with the normal along (x, y, z) = (−1.00, 0.00, 0.09), where e₃₁,f is 0.56 C/m² in size and the film's relative permittivity is 12.7.", "In size, the largest longitudinal d is 4.5 pC/N, along (x, y, z) = (0.88, 0.00, 0.47). The largest voltage coefficient g of a plate with electrodes on its faces, which is d over the free crystal's permittivity, both along its normal, is 34.7 mV m/N, along (x, y, z) = (0.93, 0.00, 0.37). The largest shear coefficient of any cut is 7.5 pC/N in size, with the field along (x, y, z) = (0.00, 1.00, 0.00), and the shear in a plane that contains the field. The hydrostatic coefficient, which is the polarisation that an equal pressure on all sides gives, is 4.0 pC/N in size. For a field along the polar axis, in whichever sense gives the larger result, the least of the three principal strain coefficients is 0.5 pC/N. That is no further from zero than its error of 0.8 pC/N, so its sign isn't settled."]}, "run_times": {"this_property": ["r²SCAN DFPT Γ-point phonons, permittivity and Born charges with their ground state (10 atoms, 5×5×5 k-mesh, further k-points of its own for the field's response): 33 s on 16 vCPUs (AMD EPYC).", "r²SCAN single point with Berry-phase polarisation (10 atoms, 7×7×7 k-mesh): 12 s on 4 vCPUs (AMD EPYC).", "r²SCAN single point with Berry-phase polarisation, 4 runs (10 atoms, 7×7×7 k-mesh): 12 to 17 s each on 16 vCPUs (AMD EPYC), summing to 58 s.", "Together these used 25 vCPU-minutes."]}}